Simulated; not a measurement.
{"formula": "MnGa2Se4", "space_group": "I-42m", "property": "electric field gradients and quadrupole couplings", "method": {"name": "r²SCAN", "program": "dft", "known_error": "In our tests on 74 crystals, none a known magnet or with a U, 83 quadrupole couplings lay typically 10% from the measured ones, but small ones can be far off, and in four salts with nearly degenerate d orbitals Fe's Mössbauer splittings were mostly 1.6 to 3 times too large."}, "notes": ["The gradients are for atoms at rest. Vzz is the tensor's principal value of largest size. A coupling is the size of eQVzz/h, for the isotope's tabulated quadrupole moment Q (Stone, IAEA, INDC(NDS)-0833, 2021).", "The gradients are those of the magnetic state, whose order, uneven filling of the orbitals or slight distortion can give a site a gradient or an asymmetry that the structure's symmetry forbids. Where it makes a site's atoms differ, the largest is given. An NQR line leaves out the hyperfine field of that order, which would split it.", "The remaining notes are on the crystal's structure and ground state.", "A real form can lie above another if it is made at high pressure or temperature. DFT can also misrank two forms, as r²SCAN puts rutile above anatase, and hcp Co above bcc.", "r²SCAN can choose the wrong magnetic order, or give one to a crystal that really has none."], "caution": "The crystal's structure or ground state is in some doubt; see the notes after the results.", "structure": {"cell": {"a": 5.469, "c": 11.677}, "sites": [["Mn", "2a", 0, 0, 0], ["Ga", "4d", 0, 0.5, 0.25], ["Se", "8i", 0.232, 0.232, 0.3755]], "relaxed_in": "r²SCAN", "starting_structure": "a calculated one from the Materials Project"}, "values": {"sites": {"Mn": {"Vzz_1e21_V_per_m2": -2.0, "asymmetry": 0.0, "isotope": "55Mn", "quadrupole_coupling_size_MHz": 15.9, "highest_NQR_line_MHz": 4.78}, "Ga": {"Vzz_1e21_V_per_m2": 0.25, "asymmetry": 0.0, "Vzz_axis": "along c", "isotope": "69Ga", "quadrupole_coupling_size_MHz": 1.04, "highest_NQR_line_MHz": 0.518}, "Se": {"Vzz_1e21_V_per_m2": -23.5, "asymmetry": 0.59}}}, "ground_state": {"method": "r²SCAN", "program": "dft", "energy_above_hull_meV_per_atom": 12, "magnetic_order": "antiferromagnetic"}, "notes_on_the_results": {"notes": ["By Löwdin's projections, Ga's p orbital along the axis of Vzz holds 0.57 electrons, and the two across it 0.57 each on average. These counts move charge from anions to cations, so they compare only between sites with like neighbours, and to about 0.03 electron. In our tests an imbalance of under 0.2 electron followed the gradient poorly.", "The remaining notes are on the crystal's structure and ground state.", "The crystal lies 12 meV per atom above another structure of this formula, a measured one (COD 7222755) in space group I-4.", "Without a U, the gap in r²SCAN of a compound with moments on an open d shell can be several times too narrow."]}, "run_times": {"this_property": ["r²SCAN single point with electric field gradients (14 atoms, 128 k-points, spin-polarised): 31 s on 4 vCPUs (AMD EPYC).", "r²SCAN single point (14 atoms, 128 k-points, spin-polarised): 39 s on 4 vCPUs (AMD EPYC).", "Together these used 4.7 vCPU-minutes."]}}